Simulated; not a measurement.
{"formula": "MnNi2Pt9", "space_group": "P4/mmm", "property": "relaxed structure and formation energy", "method": {"name": "r²SCAN", "program": "our DFT code", "known_error": "On magnetic metals in our tests, it missed measured formation enthalpies by 0.08 eV per atom and volumes by 2% on average. Its competing phases and elements may have used any of our builds. Put on one zero, their energies agreed within 0.13 meV per atom in nine of ten, but about one magnetic run in fifty ended in another state."}, "notes": ["A learned potential took the relaxation's first steps, and DFT finished it. No distortion of lower symmetry was looked for, except any that an order of spins or orbitals brings, so the crystal may be unstable against one.", "The hull is built from a list of measured and predicted phases of these elements, in the same method. Most of those were relaxed by a learned potential and then loosely by DFT, which in a few left the potential's cell as it was.", "In our tests the cohesive energies of 22 transition metals missed by 0.4 eV per atom on average, and a compound carries its elements' errors in proportion.", "The states at the Fermi level are averaged over about 0.1 eV.", "A label such as Pt1 counts that element's sites, in the structure's order.", "The formation energy is relative to antiferromagnetic δ-Mn (lower in r²SCAN than its usual form), ferromagnetic fcc Ni and fcc Pt.", "Our list of phases has no other structure of this formula, so none was compared.", "r²SCAN can give a metal moments that are too large, or that the real one lacks, and can choose the wrong order."], "values": {"formation_energy_eV_per_atom": -0.233, "energy_above_hull_meV_per_atom": 8, "cohesive_energy_eV_per_atom": 5.54, "band_gap_eV": 0.0, "states_at_fermi_level_per_eV_per_atom": 0.94, "unenhanced_sommerfeld_coefficient_mJ_per_K2_per_mol_of_atoms": 2.21, "density_g_per_cm3": 18.33, "volume_Å3_per_atom": 14.55, "magnetic_order": "ferromagnetic", "kind_of_order_is_decided_in_this_method": true, "net_moment_μB_per_formula_unit": 8.12, "formation_energy_with_spin_orbit_eV_per_atom": -0.217, "band_gap_with_spin_orbit_eV": 0.0, "states_at_fermi_level_with_spin_orbit_per_eV_per_atom": 0.97, "dimensions_of_bonding": 3, "is_polar": false, "nearest_neighbours_Å": {"Ni–Pt": 2.71, "Pt–Pt": 2.73, "Mn–Pt": 2.74}, "neighbours": {"Mn": "12 Pt (4 at 2.74 and 8 at 2.77 Å) [cuboctahedron]", "Ni": "12 Pt (4 at 2.71, 4 at 2.74 and 4 at 2.75 Å) [cuboctahedron]", "Pt1": "4 Mn at 2.74 Å and 8 Pt at 2.77 Å [cuboctahedron]", "Pt2": "4 Ni at 2.71 Å and 8 Pt (4 at 2.73 and 4 at 2.74 Å) [cuboctahedron]", "Pt3": "8 Pt at 2.73 Å and 4 Ni at 2.74 Å [cuboctahedron]", "Pt4": "8 Pt (2 at 2.73, 4 at 2.74 and 2 at 2.77 Å), 2 Ni at 2.75 Å and 2 Mn at 2.77 Å [cuboctahedron]"}, "shortest_distances_of_other_pairs_Å": {"Ni–Ni": 3.8, "Mn–Mn": 3.87, "Mn–Ni": 3.93}, "lowest_mixture_of_other_formulas": [{"formula": "MnPt5", "space_group": "Cmmm", "share_of_atoms": 0.5, "formation_energy_eV_per_atom": -0.357, "structure_is_from": "Alexandria"}, {"formula": "NiPt2", "space_group": "I4/mmm", "share_of_atoms": 0.5, "formation_energy_eV_per_atom": -0.125, "structure_is_from": "Alexandria"}], "energy_above_that_mixture_meV_per_atom": 8}, "structure": {"cell": {"a": 3.871, "c": 11.655}, "sites": [["Mn", "1a", 0, 0, 0], ["Ni", "2g", 0, 0, 0.337], ["Pt", "1c", 0.5, 0.5, 0], ["Pt", "2e", 0, 0.5, 0.5], ["Pt", "2h", 0.5, 0.5, 0.3345], ["Pt", "4i", 0, 0.5, 0.1696]], "relaxed_in": "r²SCAN", "before_relaxation": {"source": "a calculated one from the Alexandria database", "space_group": "P4/mmm", "cell": {"a": 3.897, "c": 11.724}, "sites": [["Mn", "1a", 0, 0, 0], ["Ni", "2g", 0, 0, 0.3376], ["Pt", "1c", 0.5, 0.5, 0], ["Pt", "2e", 0, 0.5, 0.5], ["Pt", "2h", 0.5, 0.5, 0.334], ["Pt", "4i", 0, 0.5, 0.1688]]}}, "notes_on_the_results": {"notes": ["The values with spin–orbit coupling rest on a further run, with no atom moved and the spins started along c. All the others leave it out. In our tests on six compounds, our DFT code and VASP differed by 0.01 eV per atom on average in the coupling's effect on the formation energy. The coupling's change in the states at the Fermi level is only rough, above all near a band's edge, since its tetrahedra aren't corrected for the bands' curvature.", "The relaxed crystal is itself among the listed phases, one from Alexandria.", "The search for the ground state has two passes, and its times and messages cover both. That descent is used where it ends clearly lower. The competing phases had no such descent, so a magnetic one may have a lower state too, which would raise the crystal against it.", "The filling of the orbitals can lower the symmetry, and so split sites and k-points that would be equivalent. The space group, polarity and names of k-points here are those of the structure with any slight distortion averaged out. To within 0.01 Å, the relaxed atoms themselves have the space group Cmmm."]}, "run_times": {"relaxation_and_ground_state": ["The learned potential PET-OMat, first guess at the structure, which DFT may not use (12 atoms): 9 s on 4 vCPUs (Intel Xeon).", "Our DFT code, r²SCAN single point, 12 runs (spin-polarised): from 29 s (12 atoms, 50 k-points) to 4.0 min (12 atoms, 486 k-points) on 4 vCPUs, summing to 18 min.", "Our DFT code, r²SCAN single point, 3 runs (spin-polarised): from 13 s (24 atoms, 98 k-points, light settings) to 3.1 min (48 atoms, 81 k-points, light settings) on 16 vCPUs, summing to 3.7 min.", "Our DFT code, r²SCAN single point, 2 runs (24 atoms, 270 k-points, spin-polarised): 9.5 to 11 min each on 32 vCPUs (Intel Xeon).", "Our DFT code, r²SCAN relaxation, 3 runs (spin-polarised, 4 steps): from 12 s (12 atoms, 256 k-points) to 62 s (24 atoms, 270 k-points) on 16 vCPUs (AMD EPYC), summing to 1.8 min.", "Our DFT code, r²SCAN single point, 6 runs (spin-polarised): from 9 s (24 atoms, 100 k-points, light settings) to 72 s (24 atoms, 270 k-points) on 16 vCPUs (AMD EPYC), summing to 3.1 min.", "Our DFT code, r²SCAN single point (12 atoms, 256 k-points, spin-polarised, light settings): 22 s on 4 vCPUs (AMD EPYC).", "Our DFT code, r²SCAN relaxation, 2 runs (spin-polarised): 68 s (12 atoms, 486 k-points, 4 steps) and 19 min (24 atoms, 120 k-points, 6 steps) on 16 vCPUs.", "Our DFT code, r²SCAN relaxation (12 atoms, 486 k-points, spin-polarised, 4 steps): 12 min on 4 vCPUs (Intel Xeon).", "Our DFT code, r²SCAN relaxation (24 atoms, 270 k-points, spin-polarised, 4 steps): 18 min on 32 vCPUs (Intel Xeon).", "Our DFT code, r²SCAN search for the lowest filling of the orbitals, 11 runs (spin-polarised): from 40 s (12 atoms, 50 k-points) to 25 min (48 atoms, 81 k-points, light settings) on 4 vCPUs (Intel Xeon), summing to 50 min.", "Our DFT code, r²SCAN relaxation, 4 runs (spin-polarised, 4 steps): from 95 s (12 atoms, 256 k-points) to 6.0 min (24 atoms, 120 k-points) on 4 vCPUs (Intel Xeon), summing to 14 min.", "Our DFT code, r²SCAN relaxation, 6 runs (spin-polarised): from 83 s (24 atoms, 270 k-points, 4 steps) to 22 min (48 atoms, 100 k-points, 5 steps) on 16 vCPUs (Intel Xeon), summing to 40 min.", "Our DFT code, r²SCAN single point, 6 runs (spin-polarised): from 50 s (12 atoms, 256 k-points, light settings) to 4.7 min (24 atoms, 128 k-points, light settings) on 4 vCPUs (Intel Xeon), summing to 16 min.", "Our DFT code, r²SCAN single point with band energies (12 atoms, 486 k-points, bands at 213 k-points, spin-polarised): 2.5 min on 4 vCPUs (Intel Xeon).", "Our DFT code, r²SCAN single point with density of states (12 atoms, 128 k-points, 1,024-point k-mesh for the density of states, spin-polarised): 2.3 min on 4 vCPUs (Intel Xeon).", "Our DFT code, r²SCAN+SOC single point with density of states (12 atoms, 128 k-points, 1,024-point k-mesh for the density of states): 7.0 min on 4 vCPUs (Intel Xeon).", "Together these used 47 vCPU-hours."]}}